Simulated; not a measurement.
{"formula": "Zr4Nb2Ga3C3", "space_group": "C2/c", "property": "electric field gradients and quadrupole couplings", "method": {"name": "r²SCAN", "program": "dft", "known_error": "In our tests on 74 crystals, 83 quadrupole couplings of various elements lay typically 10% from the measured ones, and within 25% four times in five, though small ones can be far off."}, "notes": ["The gradients are for atoms at rest. Vzz is the tensor's principal value of largest size. A coupling is the size of eQVzz/h, for the isotope's tabulated quadrupole moment Q (Stone, IAEA, INDC(NDS)-0833, 2021). A site's number counts its element's sites in the structure's order."], "caution": "Some of these results are doubtful; see the notes after them.", "structure": {"cell": {"a": 9.804, "b": 5.667, "c": 14.183, "beta": 103.34}, "sites": [["Zr", "8f", 0.1152, 0.0792, 0.0952], ["Zr", "8f", 0.2161, 0.0856, 0.4048], ["Nb", "8f", 0.0584, 0.4148, 0.9189], ["Ga", "4e", 0, 0.8696, 0.25], ["Ga", "8f", 0.1437, 0.4388, 0.2487], ["C", "4c", 0.25, 0.25, 0], ["C", "8f", 0.0822, 0.2533, 0.5001]], "relaxed_in": "r²SCAN", "starting_structure": "a calculated one from the Open Quantum Materials Database"}, "values": {"sites": {"Zr1": {"Vzz_1e21_V_per_m2": 2.23, "asymmetry": 0.25, "isotope": "91Zr", "quadrupole_coupling_size_MHz": 9.47, "highest_NQR_line_MHz": 2.81}, "Zr2": {"Vzz_1e21_V_per_m2": 2.27, "asymmetry": 0.34, "isotope": "91Zr", "quadrupole_coupling_size_MHz": 9.66, "highest_NQR_line_MHz": 2.83}, "Nb": {"Vzz_1e21_V_per_m2": 2.78, "asymmetry": 0.33, "isotope": "93Nb", "quadrupole_coupling_size_MHz": 21.5, "highest_NQR_line_MHz": 3.55}, "Ga1": {"Vzz_1e21_V_per_m2": -15.1, "asymmetry": 0.37, "Vzz_axis": "at 90° to its shortest bond (to Ga)", "isotope": "69Ga", "quadrupole_coupling_size_MHz": 62.5, "highest_NQR_line_MHz": 32.0}, "Ga2": {"Vzz_1e21_V_per_m2": -14.9, "asymmetry": 0.33, "Vzz_axis": "at 90° to its shortest bond (to Ga)", "isotope": "69Ga", "quadrupole_coupling_size_MHz": 61.6, "highest_NQR_line_MHz": 31.4}, "C1": {"Vzz_1e21_V_per_m2": -0.51, "asymmetry": 0.88}, "C2": {"Vzz_1e21_V_per_m2": 0.28, "asymmetry": 0.21}}}, "ground_state": {"method": "r²SCAN", "program": "dft", "energy_above_hull_meV_per_atom": 1, "magnetic_order": "none"}, "notes_on_the_results": {"notes": ["By Löwdin's projections, Ga1's p orbital along the axis of Vzz holds 1.03 electrons, and the two across it 0.66 each on average; Ga2's p orbital along the axis of Vzz holds 1.03 electrons, and the two across it 0.66 each on average. These counts move charge from anions to cations, so they compare only between sites with like neighbours, and to about 0.03 electron. In our tests such counts followed large changes of a gradient, but not always those of about 10%.", "At Zr1, Zr2, Nb, C1 and C2, a coarser mesh of k-points may change the gradient by up to a quarter, or by 0.04 × 10²¹ V/m² where it is small.", "Where the asymmetry is near 1, Vzz's sign and axis say little."]}, "run_times": {"this_property": ["r²SCAN single point with electric field gradients, 2 runs (24 atoms): 19 s (243 k-points) and 23 s (484 k-points) on 16 vCPUs (AMD EPYC).", "r²SCAN single point (24 atoms, 243 k-points): 33 s on 16 vCPUs (AMD EPYC).", "Together these used 20 vCPU-minutes."]}}